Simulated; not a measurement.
{"formula": "Ag2Ga2Te3S", "space_group": "C2", "property": "spin–orbit splittings at the band edges", "method": {"name": "r²SCAN with spin–orbit coupling", "program": "dft", "known_error": "In our tests on 11 semiconductors with no atom heavier than tellurium, r²SCAN's split-off energies were typically 5% under the measured ones (in Carrier and Wei, arXiv:cond-mat/0403409), while its gaps are usually too narrow, and its spin splittings have had only one test against measurement (Sakano et al., arXiv:1205.3005)."}, "notes": ["The bands, and so the gap, were made self-consistent with spin–orbit coupling, with no atom moved.", "Coordinates of k are in the reciprocal axes of the conventional cell.", "The remaining notes are on the crystal's structure and ground state.", "r²SCAN+rVV10 puts Cu's and Ag's filled d levels too high, so such a compound's gap is typically 0.6 to 1.1 eV too narrow, and can close.", "With spin–orbit coupling a gap in r²SCAN+rVV10 is usually too narrow, so it needn't be nearer the real one than the gap without."], "caution": "Some of these results are doubtful; see the notes after them.", "structure": {"cell": {"a": 12.958, "b": 6.262, "c": 6.096, "beta": 116.7}, "sites": [["Ag", "4c", 0.1103, 0, 0.8224], ["Ga", "4c", 0.1204, 0.469, 0.3841], ["Te", "2a", 0, 0.7094, 0], ["Te", "4c", 0.2462, 0.2209, 0.2574], ["S", "2b", 0, 0.276, 0.5]], "relaxed_in": "r²SCAN+rVV10", "starting_structure": "a calculated one, made by putting other elements into a structure from the Materials Project or the Crystallography Open Database and relaxing it with the learned potential PET-OMat"}, "values": {"r²SCAN_gap_without_the_coupling_eV": 0.96, "r²SCAN_gap_with_the_coupling_eV": 0.85, "valence_top_at": "near k = (0.01, 0, 0)", "conduction_bottom_at": "near k = (0.01, 0, 0)", "valence_spin_splitting_meV": 18, "valence_spin_splitting_coefficient_α_eV_Å": 0.5, "conduction_spin_splitting_meV": 5, "conduction_spin_splitting_coefficient_α_eV_Å": 0.46}, "ground_state": {"method": "r²SCAN+rVV10", "program": "dft", "energy_above_hull_meV_per_atom": 20, "magnetic_order": "none"}, "notes_on_the_results": {"notes": ["Without the coupling, the valence edge at Γ has three levels within 302 meV. With it, the second pair of levels there lies 167 meV lower than the first, and the third 645 meV lower. The closest fit to one threefold level has a split-off energy of 520 meV. That doesn't count as a value, since levels so far apart may be unrelated, and fit by chance.", "Without the coupling, the conduction edge isn't a threefold level that lies clear of the other bands, so it gets no split-off energy.", "Spins at the valence edge: the band's two branches lie 18 meV apart. The edge lies 0.028 Å⁻¹ from Γ, where time reversal makes them meet, and 1.9 meV higher than the band there. Near Γ they part by 2αk, with a linear coefficient α of 0.50 eV Å roughly along [1 0 3], 0.32 along [0 1 0], and 0.12 at right angles to both. The spins mix Rashba's pattern with Dresselhaus's. Their component along any one axis makes up at most 56% of their squared length, with each direction of k weighted by its splitting squared. By the same measure, Rashba's pattern makes up 30%.", "Spins at the conduction edge: the band's two branches lie 5.4 meV apart. The edge lies 0.006 Å⁻¹ from Γ, where time reversal makes them meet, and 1.4 meV lower than the band there. Near Γ they part by 2αk, with a linear coefficient α of 0.46 eV Å along [2 0 3], 0.23 roughly along [1 0 −3], and 0.08 at right angles to both. The spins circle round the point at right angles to k, in Rashba's pattern. Their component along any one axis makes up at most 78% of their squared length, with each direction of k weighted by its splitting squared. By the same measure, Rashba's pattern makes up 88%."]}, "run_times": {"this_property": ["r²SCAN single point, 2 runs (8 atoms): 10 s (48 k-points) and 20 s (180 k-points) on 4 vCPUs (AMD EPYC).", "r²SCAN single point with band energies (8 atoms, 120 k-points, bands at 157 k-points): 14 s on 16 vCPUs (AMD EPYC).", "r²SCAN single point with band energies (8 atoms, 120 k-points, bands at 5 k-points): 17 s on 4 vCPUs (AMD EPYC).", "r²SCAN+SOC single point with band energies (8 atoms, 72 k-points, with a search for the band edges over many further k-points): 44 s on 16 vCPUs (AMD EPYC).", "Together these used 19 vCPU-minutes."]}}